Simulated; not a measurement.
{"formula": "Y3Au3Bi4", "space_group": "I-43d", "property": "point defect", "of": {"defect": "Mg on Y's site"}, "method": {"name": "r²SCAN+rVV10 supercell at one k-point, searched from several starting structures in PBEsol, corrected for its size, and set against HSE06's band edges", "program": "VASP 6.6.1, with our DFT code for the band edges and the permittivity, and pydefect 0.10.1 for the correction", "known_error": "Twenty-four acceptors' levels were 0.26 eV from measured ones on average, and mostly too deep; formation energies were 0.5 eV off for Schottky and Frenkel pairs, nearly all in halides, and a like calculation of neutral oxygen vacancies was 0.8 eV off."}, "notes": ["Charges from +1 to −1 were calculated, in a supercell of 60 atoms whose images lie 10.1 Å apart. There, at one mean-value k-point, away from Γ, VASP relaxed eight defect structures with PBEsol, and then, with r²SCAN+rVV10, the best at each charge that the defect held. A relaxation stops, often at its first step in the second functional, once it is predicted to gain under 4 meV more in the first or 8 meV in the second, and that gain is counted. One that runs out of steps may have up to 50 meV left. The size correction (after Kumagai and Oba) uses a static permittivity of 38.", "Only the nearest neighbours are listed, so longer bonds may be left out.", "The remaining notes are on the crystal's structure and ground state.", "Without spin–orbit coupling, the gap in r²SCAN+rVV10 of a compound of Pb, Bi or Po can be far wider than the real one, as it is in PbTe and Bi₂Te₃.", "With spin–orbit coupling a gap in r²SCAN+rVV10 is usually too narrow, so it needn't be nearer the real one than the gap without."], "caution": "The crystal's structure or ground state is in some doubt; see the notes after the results.", "values": {"host_band_gap_eV": 0.74, "stable_charges": [0, -1], "transition_levels": [{"charges": "0/-1", "above_valence_band_eV": 0.01, "below_conduction_band_eV": 0.74, "kind": "shallow acceptor"}], "formation_energy_with_fermi_level_at_valence_band_top_eV": {"0": 1.32, "-1": 1.32}, "formation_energy_with_fermi_level_in_mid_gap_eV": 0.95, "growth_for_these_energies": {"favours_the_defect": "most", "chemical_potentials_from_elements_at_0_K_eV": {"Mg": -0.9, "Y": -2.28}, "in_equilibrium_with": ["elemental Bi", "solid MgAu from the Materials Project"]}}, "structure": {"cell": {"a": 10.061}, "sites": [["Y", "12a", 0.375, 0, 0.25], ["Au", "12b", 0.875, 0, 0.25], ["Bi", "16c", 0.0904, 0.0904, 0.0904]], "relaxed_in": "r²SCAN+rVV10", "starting_structure": "a calculated one from the Alexandria database"}, "ground_state": {"method": "r²SCAN+rVV10", "program": "our DFT code", "energy_above_hull_meV_per_atom": 0, "magnetic_order": "none"}, "notes_on_the_results": {"notes": ["Aligned by the mean electrostatic potential, HSE06's valence-band top lies 0.11 eV below r²SCAN+rVV10's, and its conduction-band bottom 0.07 eV above r²SCAN+rVV10's, whose gap is 0.57 eV with the supercell's settings. These values leave out spin–orbit coupling, which narrows the ground state's gap by 0.18 eV. Unless it is said below, a deep level stays put while those edges move, so its depth changes by that edge's shift.", "The level (0/−1) is shallow: no deeper state of its hole was found by a search that began in PBEsol, and a hydrogen-like model with a calculated band mass of 0.72 free-electron masses binds it by under 0.01 eV.", "At a charge of −1, it has 4 Au at 2.96 to 3.02 Å and 8 Bi at 3.39 to 3.60 Å, where Y had 4 Au at 3.08 Å and 8 Bi at 3.41 to 3.56 Å.", "The remaining notes are on the crystal's structure and ground state.", "The ground state's band edges weren't searched for again with spin–orbit coupling, so its gap with that may be too wide."]}, "run_times": {"this_property": ["Our DFT code, r²SCAN single point, 2 runs (20 atoms): 17 s (3×3×3 k-mesh) and 31 s (5×5×5 k-mesh) on 4 vCPUs (AMD EPYC).", "Our DFT code, r²SCAN single point with band energies, 3 runs (20 atoms, 4×4×4 k-mesh): from 13 s (bands at 20 k-points) to 18 s (bands at 19 k-points) on 16 vCPUs (AMD EPYC), summing to 47 s.", "Our DFT code, r²SCAN single point with band energies (20 atoms, 32 k-points, bands at 4 k-points): 23 s on 4 vCPUs (AMD EPYC).", "Our DFT code, HSE06 single point with band energies (20 atoms, 3×3×3 k-mesh, bands at 3 k-points): 2.8 min on 16 vCPUs (AMD EPYC).", "Our DFT code, r²SCAN DFPT Γ-point phonons, permittivity and Born charges with their ground state (20 atoms, 5×5×5 k-mesh, further k-points of its own for the field's response): 4.3 min on 16 vCPUs (AMD EPYC).", "pydefect, finite-size charge corrections, 7 runs: 2 to 3 s each on 4 vCPUs (AMD EPYC), summing to 20 s.", "Its runs, timed or not, include those on the perfect crystal, and any on an element, but not those behind its hull of competing phases."]}}